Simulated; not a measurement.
{"formula": "KBr", "space_group": "Fm-3m", "property": "relaxed structure and ground state", "method": {"name": "LDA", "program": "dft", "in_general": "The crystal is relaxed with density functional theory in a plane-wave PAW code, using LDA, the local density approximation, with spin. DFT starts from a learned potential's guess (PET-MAD or PET-OMat) where that lies near the starting structure, and from the starting structure too where the guess goes far. A few collinear magnetic orders are tried wherever a moment survives, and the relaxation keeps the starting symmetry unless such an order lowers it. All this is at 0 K, for perfectly ordered crystals, without zero-point energy, spin–orbit coupling, a Hubbard U or long-range dispersion forces.", "caveats": ["Its PAW files were made for PBE, and in tests two programs' LDA formation energies typically differed by 0.01 eV per atom, and by 0.02 in oxides."]}, "values": {"volume_Å3_per_atom": 32.35, "density_g_per_cm3": 3.05, "formation_energy_eV_per_atom": -1.773, "band_gap_eV": 4.32, "least_direct_gap_eV": 4.32, "magnetic_order": "none"}, "structure": {"cell": {"a": 6.373}, "sites": [["K", "4a", 0, 0, 0], ["Br", "4b", 0.5, 0.5, 0.5]], "relaxed_in": "LDA", "starting_structure": "a measured one from the Crystallography Open Database", "before_relaxation": {"space_group": "Fm-3m", "cell": {"a": 6.585}, "sites": [["K", "4a", 0, 0, 0], ["Br", "4b", 0.5, 0.5, 0.5]]}}, "measured": ["Measured at an unlisted temperature: a = 6.600 Å (Wyckoff, Crystal Structures, volume 1, 1963; COD 9008650). The relaxed volume is 10.0% smaller.", "The calculation began from the structure of COD 9009734 (the Crystallography Open Database).", "That cell is probably in kX units, and so 0.2% too short, which makes its volume 0.6% too small."], "notes_on_the_results": {"notes": ["Relaxed KBr: space group Fm-3m, 2 atoms in the primitive cell, 32.35 Å³ per atom, 3.05 g/cm³", "Neighbours: K has 6 Br at 3.19 Å [KBr₆ octahedron]. Br has 6 K at 3.19 Å.", "Formation energy: −1.773 eV per atom, from bcc K (space group Im-3m) and solid Br₂ (space group Cmce).", "Magnetism: no moments survive from a start with parallel spins.", "Band gap (LDA): 4.32 eV, direct, at Γ."]}, "run_times": {"this_calculation": ["LDA single point, 2 runs (2 atoms): 1 s (5×5×5 k-mesh, spin-polarised) and 1 s (8×8×8 k-mesh) on 4 vCPUs (Intel Xeon).", "LDA relaxation (2 atoms, 5×5×5 k-mesh, 5 steps): 2 s on 4 vCPUs (Intel Xeon).", "LDA single point with band energies, 2 runs (2 atoms, 5×5×5 k-mesh): 1 s (bands at 47 k-points) and 1 s (bands at 2 k-points) on 4 vCPUs (Intel Xeon).", "Together these used 24 vCPU-seconds."]}}